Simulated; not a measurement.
{"formula": "Sc3Mg2In", "space_group": "P-3m1", "property": "dilute substitutional solute", "of": {"solute": "W"}, "method": {"name": "r²SCAN supercell, relaxed in a fixed cell and corrected for its strain", "program": "dft", "known_error": "In pure non-magnetic metals, plain r²SCAN missed 22 measured heats of solution by 0.13 eV on average and up to 0.5, 32 changes of volume by 0.6 Å³ and up to 3.8, with transition metals' the worst, and 18 bindings with a vacancy by 0.07 eV and up to 0.2, and all three heats at saturation were 0.3 to 0.7 eV too high; no compound was checked; no magnet was checked in this functional."}, "notes": ["One atom of W took the place of one of In or Mg or Sc in an antiferromagnetic supercell of 48 atoms that repeats every 10.0 Å, and the atoms were relaxed in the fixed cell. Each of four unlike sites was calculated.", "An element's sites are numbered in the order in which the structure lists them."], "caution": "The crystal's structure or ground state is in some doubt; see the notes after the results.", "values": {"replaces": "In", "heat_of_solution_from_its_element_eV": 0.5, "chemical_potential_of_the_replaced_atom_for_that_heat_from_its_element_eV": -1.24, "heat_of_solution_at_saturation_eV": 0.5, "change_of_volume_Å3_per_solute_atom": -6.9}, "structure": {"cell": {"a": 5.041, "c": 6.185}, "sites": [["Sc", "1a", 0, 0, 0], ["Sc", "2d", "1/3", "2/3", 0.3343], ["Mg", "2d", "1/3", "2/3", 0.8443], ["In", "1b", 0, 0, 0.5]], "relaxed_in": "r²SCAN", "starting_structure": "a guess, made by putting other elements into another crystal's structure, and relaxing or resizing it with learned potentials"}, "ground_state": {"method": "r²SCAN", "program": "dft", "energy_above_hull_meV_per_atom": 6, "magnetic_order": "antiferromagnetic", "kind_of_order_is_decided_in_this_method": false}, "notes_on_the_results": {"notes": ["Its heat of solution on In is 0.50 eV, counted from bcc W (space group Im-3m). That is for the growth of the host that favours the solute most, with a chemical potential, counted from the element at 0 K, of −1.24 eV for In, in equilibrium with solid Sc₃In from the Materials Project and solid Sc₂In from the Materials Project. The heat would be 0.61 eV on Mg, 2.63 eV on Sc1 and 2.77 eV on Sc2, in the growth that favours each. None of the compounds of W that were calculated would form first in that growth, so the heat at saturation is the same. The higher the heat at saturation, the less dissolves.", "With the W on In, relaxing moves the nearest atoms: 8 Sc by 0.19 Å inwards on average; 6 Mg by 0.03 Å inwards. The W stays on the site, and as nearest neighbours has 8 Sc at 2.90 Å and 6 Mg at 3.56 to 3.62 Å. By the cell's stress and the host's bulk modulus, each atom of W would shrink the crystal by 6.9 Å³, or 30% of a mean atom's volume. The W has next to no moment.", "On Mg the W would change the volume by −9.5 Å³, has next to no moment, and has 8 Sc at 2.90 to 2.94 Å, 3 Mg at 3.51 to 3.56 Å and 2 In at 3.60 Å. On Sc1 it would change the volume by −18.8 Å³, has a moment of 0.13 μB, and has 6 Mg at 2.96 Å, 2 In at 3.07 Å and 6 Sc at 3.45 to 3.55 Å. On Sc2 it would change the volume by −17.0 Å³, has a moment of 0.46 μB, and has 5 Mg at 2.95 to 3.04 Å, 3 In at 3.04 Å and 6 Sc at 3.35 to 3.62 Å.", "No site between the atoms was calculated. Each cell was relaxed again after the W had been pushed 0.3 Å off its place, so that no symmetry could hold it. That gained no more than 0.02 eV. A lower form may still have been missed. Zero-point motion and the entropy of vibrations are left out.", "The remaining notes are on the crystal's structure and ground state.", "Learned potentials relaxed some other structures of this formula and put them higher, and DFT didn't calculate them, so one may still be lower.", "The magnetic order is undecided, since the lowest states are too close to rank with confidence. DFT often gives a metal weak moments that the real one lacks, so this one's may not be real.", "In its magnetic order, a distortion strains the crystal by up to 1.1%, which is averaged out in the structure that is given."]}, "run_times": {"this_property": ["Choice of a supercell: 2 s on 16 vCPUs (AMD EPYC).", "r²SCAN single point, 15 runs (spin-polarised): from 29 s (12 atoms, 576 k-points) to 24 min (48 atoms, 144 k-points) on 16 vCPUs (Intel Xeon), summing to 1.7 h.", "r²SCAN relaxation in a fixed cell, 12 runs (48 atoms, 18 k-points, spin-polarised): from 1.9 min to 7.4 min (both of those: 5 steps) on 16 vCPUs (Intel Xeon), summing to 61 min.", "Together these used 44 vCPU-hours.", "Its runs, timed or not, include those on the perfect crystal, but not any shared ones behind its elements' energies and its competing phases."]}}